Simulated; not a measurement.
{"material": "amorphous SiO₂/largely crystalline HfO₂ with an oxide layer of Gd, at 3.6×10¹⁴ cations/cm²", "family": "thinner and thicker dipole layers between amorphous silica and largely crystalline hafnia", "design": {"dopant": "Gd", "codopant": null, "share": 50, "cations": 4}, "added_cations_1e14_per_cm2": {"Gd": 3.63}, "method": "Learned potentials made this structure. NEP89 quenched the two films, and PET-MAD relaxed them, and then, with every mass set to 25 u, melted the middle of the stack at 5000 K, held it at 3200 K for 4.5 ps, cooled it to 1400 K in 9 ps and then to 100 K, and relaxed it. r²SCAN in VASP at 420 eV (PAW, Γ point, dipole correction) then relaxed it for up to 12 steps, towards 0.12 eV/Å. Atoms tagged 0 stayed where the potentials put them, and those tagged 2 moved as one body. A threshold shift is the vacuum step of a blank, which is the same stack with a layer of HfO₂, less this stack's. The learned potential is poor for open 4f shells, so it melted Y in place of Gd, and only the DFT relaxation tells the two apart. There Gd is trivalent, with its 4f electrons held in the core, so their levels are left out of the gap. Our DFT code has no PAW file of Eu, Gd or Yb with 4f in the core, so VASP calculated these cells. The undoped ones are our DFT code's. The blank's layer has as many cations as this one. What HSE06 adds to the blank is taken from a blank with eight. No cell was tested for whether bonds still join the silica to the hafnia.", "check_against_measurements": "At this dose the method failed its check. With La, Al and Y, mean shifts from the blank were 0.165 V off, where predicting no shift gives 0.166, though the three came out in the measured order. From the stack with no layer, which wasn't the check's zero, they were 0.05 V off. The measured values were interpolated or scaled from other doses, and the other elements and quantities are unchecked at this one. Measured with Gd alone, in other stacks: about −0.35 V from a cap of unknown dose, though +0.11 V without the gate's silicon overlayer (Caraveo-Frescas et al., Applied Physics Letters, 2012).", "limits": "There is no silicon channel, gate metal or fixed charge, and the layer was put at the interface by hand. The potentials have no explicit long-range electrostatics. PET-MAD's energies favour large dipoles more than r²SCAN's do, so it probably exaggerates differences between layers. The slab's free faces can set its gap. The melt's height is fixed by an assumed volume for each oxide, which the added thickness mostly repeats.", "note": "This is one small glass. Its step scatters from glass to glass by 0.6 to 1.2 V, depending on the layer, so only the mean of many is a prediction. A state's shares are of its weight inside VASP's PAW spheres, and another division would give other shares.", "zero_of_the_shifts": "The blank only adds HfO₂ to HfO₂, which should shift nothing, yet its vacuum step lies 0.21 ± 0.05 V from that of the stack with no layer, for an unknown cause. So the zero of these shifts is unsure by about that much, and those from the blank were mostly more negative than the measured ones.", "threshold_shift_of_all_cells_V": {"mean": -0.266, "standard_error": 0.08, "cells": 127, "mean_from_the_stack_with_no_layer": -0.051}, "r2SCAN": {"vacuum_step_hafnia_less_silica_eV": -1.952, "slab_gap_eV": 2.554, "highest_filled_state_shares": {"O": 0.98, "Si": 0.02, "Hf": 0.0, "Gd": 0.0}, "lowest_empty_state_shares": {"O": 0.16, "Si": 0.01, "Hf": 0.68, "Gd": 0.15}, "threshold_shift_V": 0.966, "largest_force_left_eV_per_angstrom": 0.298, "dopants": {"Gd": {"effective_coordination_number": 4.61, "oxygen_bond_angstrom": 2.265, "share_of_its_oxygens_on_Si": 0.56, "share_of_its_oxygens_on_Hf": 0.56}}, "Si_O_Si_bridges": 44, "oxygens_on_one_Si": 8, "O_O_bonds": 0}, "structure_from_the_learned_potentials": {"cell_angstrom": [10.5, 10.5, 28.0], "elements": "O O Si O O O O O O Si Si O Si Si Si O O O Si O O O Si O O O Si Si O O Si O O O Si O Si O O Si O O O O O Si O Si O Si Si O O Si Si Si O O O O O Si O O O O Si Si O O O O Hf Hf O Hf O O Hf O Hf O O Hf Hf O Hf O Hf O O O O O O Hf O O O O O Hf O Hf O O Hf Hf O O Hf O O O O O O O O O Hf O O O O Hf O O Hf Hf Hf O O Hf O Hf Hf O O O O O Hf O O O Gd O Gd O Gd O O Gd", "tags": "1000010001111101010001000001111010010001110111011001110010010001001010101112121211112221212222111111221111212121222121221211221211112222222211221111111111", "positions_angstrom": [[5.459, 4.726, 10.172], [2.27, 1.735, 8.394], [4.449, 5.534, 6.197], [8.019, 7.15, 5.204], [8.524, 3.012, 6.429], [0.208, 4.97, 10.519], [5.318, 6.712, 5.456], [0.569, 9.319, 8.644], [6.514, 10.289, 7.694], [2.912, 0.781, 9.563], [2.929, 7.157, 11.774], [5.702, 8.669, 9.61], [0.841, 1.45, 11.837], [3.261, 2.056, 13.775], [6.81, 8.898, 8.512], [8.057, 3.14, 13.426], [5.598, 1.404, 5.831], [8.32, 9.051, 9.152], [6.651, 0.181, 6.096], [6.735, 7.722, 7.402], [9.37, 0.597, 7.848], [4.415, 1.402, 12.875], [8.494, 4.187, 7.541], [1.124, 5.967, 8.32], [9.398, 8.479, 6.895], [2.342, 7.92, 7.173], [1.857, 1.486, 6.807], [9.773, 3.718, 10.201], [4.373, 1.116, 10.244], [2.685, 6.573, 15.33], [7.312, 3.428, 12.036], [7.057, 4.287, 8.242], [3.921, 5.89, 12.147], [2.818, 5.676, 6.103], [5.484, 4.293, 8.586], [1.835, 2.236, 12.972], [4.62, 2.615, 6.329], [8.17, 0.663, 5.66], [8.886, 5.684, 7.125], [5.444, 8.543, 11.173], [2.043, 6.801, 10.518], [6.111, 7.085, 11.573], [1.88, 10.378, 6.575], [3.875, 8.448, 11.492], [10.375, 2.396, 10.956], [1.63, 5.387, 9.758], [4.791, 5.529, 7.792], [1.372, 7.117, 14.402], [5.924, 9.99, 11.822], [1.972, 9.331, 7.808], [1.638, 6.504, 6.853], [8.285, 3.942, 10.875], [10.446, 0.509, 12.82], [5.39, 5.59, 11.532], [9.27, 1.555, 6.525], [6.573, 7.714, 5.782], [2.718, 4.268, 9.774], [0.367, 1.914, 6.248], [4.869, 4.063, 5.597], [6.551, 2.042, 11.562], [4.868, 2.918, 7.931], [9.285, 6.987, 6.243], [3.149, 9.836, 8.8], [6.195, 4.57, 12.57], [9.59, 3.572, 8.569], [6.321, 9.27, 5.31], [5.291, 1.004, 11.564], [9.541, 9.507, 8.151], [1.879, 0.701, 10.836], [3.066, 2.214, 6.01], [2.037, 7.629, 13.018], [0.346, 6.641, 5.852], [4.928, 4.218, 18.577], [8.401, 4.205, 18.659], [8.345, 0.302, 17.102], [3.14, 0.698, 21.259], [6.666, 0.369, 19.114], [8.39, 9.79, 20.78], [4.909, 9.436, 18.682], [6.639, 7.385, 22.793], [10.084, 1.64, 17.395], [10.194, 3.126, 18.871], [10.121, 5.668, 19.143], [6.648, 1.566, 17.385], [10.14, 5.946, 21.27], [3.136, 4.572, 22.743], [8.393, 3.281, 22.366], [8.399, 2.81, 17.147], [4.891, 8.533, 22.364], [8.377, 8.042, 17.108], [1.391, 7.062, 20.977], [4.889, 1.817, 20.973], [4.89, 7.064, 20.975], [3.138, 9.822, 22.727], [0.541, 8.381, 14.94], [8.366, 9.503, 18.659], [10.128, 1.408, 15.357], [1.381, 0.236, 17.079], [1.352, 7.962, 17.318], [10.133, 0.403, 19.07], [10.138, 7.384, 22.792], [3.14, 5.945, 21.27], [3.072, 0.423, 19.084], [1.42, 4.167, 18.691], [4.884, 0.305, 17.216], [1.438, 2.844, 16.956], [6.639, 5.948, 21.267], [3.167, 1.535, 17.353], [10.144, 2.132, 22.786], [3.176, 3.082, 18.802], [8.39, 8.536, 22.365], [8.399, 5.568, 17.171], [8.395, 4.54, 20.787], [1.394, 1.816, 20.968], [1.386, 9.788, 20.779], [6.605, 5.64, 19.125], [6.642, 9.828, 22.736], [6.651, 8.345, 18.948], [4.896, 9.789, 20.78], [10.145, 4.574, 22.744], [1.37, 9.486, 18.706], [3.14, 2.128, 22.793], [6.598, 3.095, 18.833], [10.081, 8.371, 18.969], [4.886, 4.538, 20.787], [4.89, 3.281, 22.368], [5.409, 5.303, 16.799], [6.641, 4.575, 22.738], [3.089, 6.968, 17.363], [6.709, 6.868, 17.527], [10.076, 6.911, 17.549], [3.253, 5.64, 18.923], [8.389, 7.065, 20.976], [10.142, 0.697, 21.26], [6.64, 2.134, 22.789], [1.39, 8.532, 22.364], [6.64, 0.699, 21.261], [3.143, 7.382, 22.796], [10.14, 9.826, 22.735], [8.392, 1.816, 20.973], [3.155, 8.407, 18.891], [3.681, 3.528, 14.343], [1.393, 3.281, 22.366], [1.39, 4.537, 20.785], [1.243, 5.447, 17.15], [4.919, 7.89, 17.145], [5.748, 3.775, 15.087], [0.498, 5.761, 14.291], [8.404, 1.242, 14.186], [2.952, 1.144, 15.092], [1.73, 4.4, 15.256], [6.621, 1.807, 15.312], [4.833, 2.833, 16.945], [1.08, 10.435, 14.757]]}, "structure_after_r2SCAN": {"cell_angstrom": [10.5, 10.5, 28.0], "elements": "O O Si O O O O O O Si Si O Si Si Si O O O Si O O O Si O O O Si Si O O Si O O O Si O Si O O Si O O O O O Si O Si O Si Si O O Si Si Si O O O O O Si O O O O Si Si O O O O Hf Hf O Hf O O Hf O Hf O O Hf Hf O Hf O Hf O O O O O O Hf O O O O O Hf O Hf O O Hf Hf O O Hf O O O O O O O O O Hf O O O O Hf O O Hf Hf Hf O O Hf O Hf Hf O O O O O Hf O O O Gd O Gd O Gd O O Gd", "tags": "1000010001111101010001000001111010010001110111011001110010010001001010101112121211112221212222111111221111212121222121221211221211112222222211221111111111", "positions_angstrom": [[5.459, 4.688, 10.173], [2.27, 1.735, 8.394], [4.449, 5.534, 6.197], [8.019, 7.15, 5.204], [8.524, 3.012, 6.429], [0.195, 4.979, 10.51], [5.318, 6.712, 5.456], [0.569, 9.319, 8.644], [6.514, 10.289, 7.694], [2.973, 0.79, 9.516], [2.938, 7.133, 11.784], [5.705, 8.606, 9.611], [0.791, 1.31, 11.687], [3.144, 1.683, 13.648], [6.81, 8.898, 8.512], [7.972, 2.96, 13.476], [5.598, 1.404, 5.831], [8.316, 9.062, 9.157], [6.651, 0.181, 6.096], [6.735, 7.722, 7.402], [9.37, 0.597, 7.848], [4.345, 1.23, 12.71], [8.494, 4.187, 7.541], [1.124, 5.967, 8.32], [9.398, 8.479, 6.895], [2.342, 7.92, 7.173], [1.857, 1.486, 6.807], [9.784, 3.715, 10.194], [4.478, 1.068, 10.129], [2.456, 6.008, 15.057], [7.325, 3.364, 12.06], [7.057, 4.287, 8.242], [3.915, 5.86, 12.167], [2.818, 5.676, 6.103], [5.484, 4.293, 8.586], [1.681, 2.044, 12.941], [4.62, 2.615, 6.329], [8.17, 0.663, 5.66], [8.886, 5.684, 7.125], [5.479, 8.464, 11.179], [2.051, 6.804, 10.523], [6.127, 7.007, 11.594], [1.88, 10.378, 6.575], [3.915, 8.424, 11.566], [10.374, 2.347, 10.876], [1.636, 5.374, 9.761], [4.791, 5.529, 7.792], [1.199, 6.655, 14.146], [6.018, 9.92, 11.788], [1.972, 9.331, 7.808], [1.638, 6.504, 6.853], [8.309, 3.898, 10.929], [10.385, 0.216, 12.46], [5.373, 5.522, 11.543], [9.27, 1.555, 6.525], [6.573, 7.714, 5.782], [2.707, 4.254, 9.816], [0.367, 1.914, 6.248], [4.869, 4.063, 5.597], [6.601, 1.938, 11.583], [4.868, 2.918, 7.931], [9.285, 6.987, 6.243], [3.149, 9.836, 8.8], [6.16, 4.459, 12.562], [9.59, 3.572, 8.569], [6.321, 9.27, 5.31], [5.335, 0.91, 11.474], [9.541, 9.507, 8.151], [1.971, 0.678, 10.792], [3.066, 2.214, 6.01], [1.997, 7.587, 13.037], [0.346, 6.641, 5.852], [4.738, 3.527, 18.248], [8.217, 3.542, 18.286], [8.165, -0.342, 16.821], [2.953, -0.008, 20.878], [6.454, -0.311, 18.757], [8.203, 9.084, 20.399], [4.731, 8.794, 18.308], [6.452, 6.679, 22.412], [9.89, 0.965, 17.037], [9.993, 2.454, 18.506], [9.92, 4.998, 18.773], [6.476, 0.896, 17.034], [9.952, 5.24, 20.889], [2.949, 3.866, 22.363], [8.206, 2.575, 21.986], [8.22, 2.168, 16.78], [4.704, 7.827, 21.983], [8.168, 7.388, 16.777], [1.204, 6.356, 20.597], [4.701, 1.11, 20.592], [4.703, 6.358, 20.594], [2.951, 9.116, 22.346], [0.208, 7.747, 14.796], [8.179, 8.826, 18.308], [9.877, 0.68, 15.016], [1.23, -0.44, 16.704], [1.2, 7.253, 17.053], [9.979, -0.275, 18.707], [9.951, 6.678, 22.412], [2.953, 5.239, 20.889], [2.898, -0.253, 18.712], [1.2, 3.499, 18.286], [4.705, -0.345, 16.846], [1.229, 2.165, 16.605], [6.452, 5.242, 20.886], [2.989, 0.893, 16.997], [9.957, 1.425, 22.406], [2.971, 2.42, 18.422], [8.203, 7.83, 21.984], [8.176, 4.916, 16.804], [8.208, 3.834, 20.406], [1.207, 1.11, 20.587], [1.198, 9.081, 20.399], [6.428, 4.961, 18.783], [6.455, 9.122, 22.355], [6.458, 7.678, 18.616], [4.708, 9.082, 20.4], [9.958, 3.868, 22.363], [1.199, 8.818, 18.335], [2.953, 1.422, 22.412], [6.435, 2.426, 18.479], [9.894, 7.716, 18.597], [4.698, 3.832, 20.407], [4.702, 2.575, 21.987], [5.154, 4.699, 16.543], [6.453, 3.868, 22.357], [2.959, 6.314, 17.05], [6.517, 6.227, 17.219], [9.883, 6.276, 17.186], [3.023, 4.95, 18.562], [8.201, 6.358, 20.595], [9.955, -0.01, 20.879], [6.453, 1.428, 22.408], [1.203, 7.825, 21.984], [6.453, -0.007, 20.88], [2.955, 6.676, 22.415], [9.952, 9.12, 22.354], [8.204, 1.109, 20.592], [3.002, 7.744, 18.547], [3.542, 3.113, 14.306], [1.206, 2.574, 21.985], [1.203, 3.83, 20.404], [0.928, 4.762, 16.743], [4.75, 7.268, 16.797], [5.712, 3.248, 14.872], [0.431, 5.334, 13.663], [8.226, 0.819, 13.689], [2.822, 0.584, 14.784], [1.385, 3.814, 14.782], [6.494, 1.168, 14.967], [4.708, 2.162, 16.649], [0.925, 9.781, 14.375]]}, "run_times": ["melt and quench of 2 cells with the learned potential PET-MAD, 64 runs (154 atoms): 1,945 to 4,539 s each on 4 vCPUs (AMD EPYC, Intel Xeon).", "r²SCAN relaxation in VASP, 128 runs (154 atoms): 628 to 22,147 s each on 16 vCPUs (AMD EPYC, Intel Xeon).", "HSE06 single point in VASP, 4 runs (154 atoms): 990 to 1,889 s each on 16 vCPUs (AMD EPYC)."]}